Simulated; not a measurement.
{"formula": "VRu2Zn", "space_group": "Cmcm", "property": "Bader charges", "method": {"name": "r²SCAN, with Bader's analysis of the density", "program": "our DFT code", "known_error": "In our tests on over 100 crystals, our DFT code's and VASP's mean charges of an element differed by 0.01 e in the median, and by about 0.3 e at most, in perchlorates, where our DFT code's match a calculation with all the electrons."}, "notes": ["A Bader charge is not an oxidation state: in a salt it's usually smaller, and in an alloy it also counts how the atoms share the space.", "Our own script averages the atoms' charges, and gives any maximum of the density on a bond between two like atoms of a non-metal or metalloid to those atoms.", "Electrons between the atoms, as in an electride, count as an atom's unless the density has a maximum there."], "caution": "The crystal's structure or ground state is in some doubt; see the notes after the results.", "structure": {"cell": {"a": 5.993, "b": 8.409, "c": 4.201}, "sites": [["V", "4c", 0, 0.1386, 0.25], ["Ru", "8g", 0.2421, 0.8795, 0.25], ["Zn", "4c", 0, 0.6258, 0.25]], "relaxed_in": "r²SCAN", "starting_structure": "a calculated one from the Alexandria database"}, "values": {"mean_charges_e": {"V": 1.18, "Ru": -0.72, "Zn": 0.25}, "mean_basin_volumes_Å3": {"V": 9.1, "Ru": 16.6, "Zn": 10.7}}, "ground_state": {"method": "r²SCAN", "program": "our DFT code", "energy_above_hull_meV_per_atom": 29, "magnetic_order": "none"}, "notes_on_the_results": {"notes": ["The remaining notes are on the crystal's structure and ground state.", "Another structure of this formula, one from the Materials Project in space group Fm-3m, lies 9 meV per atom below the crystal."]}, "run_times": {"this_property": ["Our DFT code, r²SCAN single point with Bader charges (8 atoms, 900 k-points): 44 s on 4 vCPUs (AMD EPYC)."]}}